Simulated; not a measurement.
{"formula": "Fe2Pd3Pt2", "space_group": "C2/m", "property": "relaxed structure and formation energy", "method": {"name": "r²SCAN", "program": "our DFT code", "known_error": "On magnetic metals in our tests, it missed measured formation enthalpies by 0.08 eV per atom and volumes by 2% on average. Its competing phases and elements may have used any of our builds. Put on one zero, their energies agreed within 0.13 meV per atom in nine of ten, but about one magnetic run in fifty ended in another state."}, "notes": ["A learned potential took the relaxation's first steps, and DFT finished it. No distortion of lower symmetry was looked for, except any that an order of spins or orbitals brings, so the crystal may be unstable against one.", "The values with spin–orbit coupling rest on a further run, with no atom moved and the spins started along c. All the others leave it out. In our tests on six compounds, our DFT code and VASP differed by 0.01 eV per atom on average in the coupling's effect on the formation energy.", "The hull is built from a list of measured and predicted phases of these elements, in the same method. Most of those were relaxed by a learned potential and then loosely by DFT, which in a few left the potential's cell as it was.", "In our tests the cohesive energies of 22 transition metals missed by 0.4 eV per atom on average, and a compound carries its elements' errors in proportion.", "The states at the Fermi level are averaged over about 0.1 eV.", "A label such as Pd1 counts that element's sites, in the structure's order.", "The formation energy is relative to ferromagnetic bcc Fe, fcc Pd (ferromagnetic in r²SCAN, unlike the real metal; the moments lower that metal by about 10 meV per Pd atom) and fcc Pt.", "Our list of phases has no other structure of this formula, so none was compared.", "r²SCAN puts the magnetic metals Cr, Fe and Co too low in energy beside many of their compounds, so one that has been made can seem unstable, most of all where that element is among its competing phases. In our tests, the formation energies of CoSb, Co₂P, Zr₂Co, HfCo₂, FeGe, FeSi and Cr₃Si lay about 0.1 to 0.2 eV per atom above measured ones, but those of Pt's alloys with Cr or Fe (CrPt₃, FePt, FePt₃ and Fe₃Pt) lay about as far below.", "r²SCAN can give a metal moments that are too large, or that the real one lacks, and can choose the wrong order."], "values": {"formation_energy_eV_per_atom": -0.222, "energy_above_hull_meV_per_atom": 10, "cohesive_energy_eV_per_atom": 4.94, "band_gap_eV": 0.0, "states_at_fermi_level_per_eV_per_atom": 0.56, "unenhanced_sommerfeld_coefficient_mJ_per_K2_per_mol_of_atoms": 1.32, "density_g_per_cm3": 13.44, "volume_Å3_per_atom": 14.5, "magnetic_order": "ferromagnetic", "kind_of_order_is_decided_in_this_method": true, "net_moment_μB_per_formula_unit": 8.38, "formation_energy_with_spin_orbit_eV_per_atom": -0.211, "band_gap_with_spin_orbit_eV": 0.0, "states_at_fermi_level_with_spin_orbit_per_eV_per_atom": 0.59, "dimensions_of_bonding": 3, "is_polar": false, "nearest_neighbours_Å": {"Fe–Pt": 2.6, "Fe–Pd": 2.62}, "neighbours": {"Fe": "4 Pt (2 at 2.60, 1 at 2.61 and 1 at 2.70 Å), 6 Pd at 2.62 to 2.86 Å and 2 Fe at 2.99 Å [cuboctahedron]", "Pd1": "6 Fe (4 at 2.68 and 2 at 2.86 Å), 2 Pd at 2.71 Å and 4 Pt at 2.73 Å [cuboctahedron]", "Pd2": "3 Fe (1 at 2.62 and 2 at 2.72 Å), 4 Pd (1 at 2.68, 1 at 2.71 and 2 at 2.72 Å) and 5 Pt (1 at 2.74, 2 at 2.81 and 2 at 2.85 Å) [cuboctahedron]", "Pt": "4 Fe (2 at 2.60, 1 at 2.61 and 1 at 2.70 Å), 7 Pd at 2.73 to 2.85 Å and 1 Pt at 3.10 Å"}, "lowest_mixture_of_other_formulas": [{"formula": "Fe2Pd7", "space_group": "Fmmm", "share_of_atoms": 0.429, "formation_energy_eV_per_atom": -0.157, "structure_is_by_analogy": true}, {"formula": "FePdPt2", "space_group": "P4/mmm", "share_of_atoms": 0.381, "formation_energy_eV_per_atom": -0.261, "structure_is_by_analogy": true}, {"formula": "FePt", "space_group": "P4/mmm", "share_of_atoms": 0.191, "formation_energy_eV_per_atom": -0.341, "structure_is_from": "the Materials Project"}], "energy_above_that_mixture_meV_per_atom": 10}, "structure": {"cell": {"a": 8.479, "b": 3.907, "c": 6.256, "beta": 101.67}, "sites": [["Fe", "4i", 0.2925, 0, 0.8396], ["Pd", "2a", 0, 0, 0], ["Pd", "4i", 0.1395, 0, 0.4306], ["Pt", "4i", 0.4117, 0, 0.2579]], "relaxed_in": "r²SCAN", "before_relaxation": {"source": "a calculated one from the Alexandria database", "space_group": "C2/m", "cell": {"a": 8.546, "b": 3.938, "c": 6.25, "beta": 100.76}, "sites": [["Fe", "4i", 0.2908, 0, 0.8444], ["Pd", "2a", 0, 0, 0], ["Pd", "4i", 0.1411, 0, 0.4302], ["Pt", "4i", 0.4153, 0, 0.2614]]}}, "run_times": {"relaxation_and_ground_state": ["The learned potential PET-OMat, first guess at the structure, which DFT may not use (7 atoms): 7 s on 4 vCPUs (AMD EPYC).", "Our DFT code, r²SCAN single point, 2 runs (7 atoms): 12 s (100 k-points, spin-polarised) and 12 s (480 k-points, light settings) on 4 vCPUs (AMD EPYC).", "Our DFT code, r²SCAN single point, 19 runs (spin-polarised): from 9 s (7 atoms, 480 k-points, light settings) to 31 s (14 atoms, 441 k-points) on 16 vCPUs (AMD EPYC), summing to 5.8 min.", "Our DFT code, r²SCAN relaxation, 2 runs (spin-polarised): 19 s (7 atoms, 400 k-points, 6 steps) and 19 s (14 atoms, 200 k-points, 5 steps) on 16 vCPUs (AMD EPYC).", "Our DFT code, r²SCAN single point with band energies (7 atoms, 972 k-points, bands at 593 k-points, spin-polarised): 34 s on 16 vCPUs (AMD EPYC).", "Our DFT code, r²SCAN single point with density of states (7 atoms, 240 k-points, 1,920-point k-mesh for the density of states, spin-polarised): 15 s on 16 vCPUs (AMD EPYC).", "Our DFT code, r²SCAN+SOC single point with density of states (7 atoms, 240 k-points, 1,920-point k-mesh for the density of states): 54 s on 16 vCPUs (AMD EPYC).", "Together these used 2.2 vCPU-hours."]}}